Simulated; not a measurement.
{"formula": "Ag2MnF8", "space_group": "C2/m", "property": "refractive index and optical absorption", "method": {"name": "r²SCAN+U by independent particles, moved to HSE06's gap, without excitons, local fields, phonons or spin–orbit coupling", "program": "dft", "known_error": "We have no test on magnets, and in our tests on 54 other crystals with direct gaps over 1.2 eV, it missed the refractive index measured below the gap by 3% on average."}, "notes": ["The onsets share the error of HSE06's gap. In our tests on 44 magnetic insulators of 3d metals, HSE06 missed the measured gap, mostly an edge of absorption, by 0.7 eV on average, and was usually too wide.", "The remaining notes are on the crystal's structure and ground state.", "r²SCAN+U can choose the wrong magnetic order, or give one to a crystal that really has none."], "caution": "Some of these results are doubtful; see the notes after them.", "structure": {"cell": {"a": 8.875, "b": 7.045, "c": 4.638, "beta": 94.54}, "sites": [["Ag", "4i", 0.359, 0, 0.7399], ["Mn", "2a", 0, 0, 0], ["F", "4i", 0.1242, 0, 0.7036], ["F", "4i", 0.412, 0, 0.2536], ["F", "8j", 0.1194, 0.1798, 0.1784]], "relaxed_in": "r²SCAN+U (U = 1.7 eV on Mn)", "starting_structure": "a calculated one from the Alexandria database"}, "values": {"refractive_index_at_long_wavelengths": 1.9, "electronic_permittivity": 3.61, "refractive_index_at_589_nm": 2.07, "refractive_index_at_589_nm_by_polarisation": {"along b": 1.95, "at 43° from a": 2.03, "at 38° from c": 2.23}, "birefringence_at_long_wavelengths": 0.177, "birefringence_at_589_nm": 0.281, "abbe_number": null, "onset_of_direct_absorption_at_1_per_μm_eV": 2.55, "onset_above_band_gap_eV": 0.05, "onset_of_direct_absorption_at_10_per_μm_eV": 2.69, "direct_absorption_at_589_nm_per_μm": 0, "efficiency_of_an_ideal_solar_cell_0.5_μm_thick_by_direct_absorption_percent": 11.2}, "ground_state": {"method": "r²SCAN+U", "program": "dft", "energy_above_hull_meV_per_atom": 39, "magnetic_order": "antiferromagnetic"}, "notes_on_the_results": {"notes": ["Every transition is moved up by 1.70 eV, which makes the least direct gap 2.55 eV, as in HSE06. The band gap in HSE06 is 2.49 eV, and without phonons nothing is absorbed between the two.", "The transition across r²SCAN+U's least direct gap is weak: its Kane energy 2|p|²/m is 0.02 eV, as a mean over polarisations. No transition at that point up to 3.0 eV higher has a mean Kane energy of 1 eV.", "The polarisations' onsets lie close together: their spread, from where one reaches 1 per μm to where all do, is 0.07 eV.", "Up to 10 eV, the mean ε₂, smoothed, has peaks of 3.0 at 2.9 eV, 4.4 at 5.0 eV and 3.2 at 6.3 eV.", "The mean index rises by 0.3842 from 656 to 486 nm, for an Abbe number of 2.8, which doesn't count, since the crystal absorbs at or near those wavelengths.", "Sunlight (AM1.5G) offers 6.3 mA/cm² above the band gap of 2.49 eV, of which a film 500 nm thick on a mirror, with no reflection at its front, absorbs 5.6 by direct transitions. With only the radiative loss of a perfect absorber with that gap, a film's efficiency would be 11.2%. That is as uncertain as the absorption near the edge.", "The shift exceeds the gap that it corrects, so the strength of the absorption near the edge is uncertain. Where that absorption is strong, the index is uncertain too, even at long wavelengths. In a magnet one shift for all transitions is crude, and those within an ion's own shell, which colour many such crystals, are missing.", "The remaining notes are on the crystal's structure and ground state.", "The crystal has moments on Ag, which has no U, and in our tests on such compounds the gap in r²SCAN+U was typically a third of HSE06's."]}, "run_times": {"this_property": ["HSE06 single point with band energies (22 atoms, 3×3×3 k-mesh, bands at 8 k-points, spin-polarised): 67 s on 16 vCPUs (AMD EPYC).", "r²SCAN+U single point with independent-particle optics, 2 runs (22 atoms, 144 k-points, spin-polarised): 31 s (1 k-point for the optics, 39 empty bands) and 43 min (74 empty bands) on 16 vCPUs (AMD EPYC).", "Together these used 12 vCPU-hours."]}}